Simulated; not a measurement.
{"formula": "C16H10CdN4O4S2", "space_group": "P-1", "property": "orbital make-up of the electronic states", "method": {"name": "r²SCAN+rVV10, with Löwdin's projections of the states", "program": "our DFT code", "known_error": "In our tests on 61 crystals, our DFT code and VASP agreed within 0.05 eV on a centre and 1 point on a share nine times in ten, but another choice of orbitals often changes a share by 10 to 60% of itself, and typically moves a centre by 0.1 eV, or by 0.3 for an early metal's d and 0.7 for a metal's p."}, "notes": ["Our DFT code projects the states on free atoms' orbitals, made orthogonal by Löwdin's method, and our own script averages over energy, so counts and shares are approximate.", "A shell's centre is the mean energy of the middle 80% of its filled states, over all its element's atoms, and its marks are the means around their 10% and 90% points. Its count includes its share of the bonds, so a formally empty shell has one too.", "In our tests against measurement (in arXiv:1505.05245 and arXiv:2007.11150), r²SCAN put the d states of Zn and Cd 1.6 to 3.2 eV too high.", "Energies are from the valence-band top, and states are counted down to −12 eV, or −17 for Cd 4d. A shell may have gaps between its marks, so its centre is a mean and needn't be a level. Weight in a distant band can pull a mark far out, and the centre too.", "The shares of the highest filled and the lowest empty state are means over any states that are degenerate with them. Those within 0.3 eV can differ, since a flatter band nearby can outweigh that state.", "The rest of the states lies in shells that aren't named, such as most elements' outer s, or in no orbital, as between the atoms. Most metals' empty p shells aren't projected on, so their neighbours' counts and shares take in part of that weight.", "The remaining notes are on the crystal's structure and ground state.", "The gap in r²SCAN+rVV10 is typically 20 to 30% too narrow, by our tests."], "caution": "Some of these results are doubtful; see the notes after them.", "values": {"filled_shells": {"Cd 4d": {"electrons_per_atom": 10.0, "centre_eV": -7.05, "lower_mark_eV": -8.0, "upper_mark_eV": -5.3}, "C 2p": {"electrons_per_atom": 2.6, "centre_eV": -5.44, "lower_mark_eV": -10.0, "upper_mark_eV": -1.4}, "O 2p": {"electrons_per_atom": 4.8, "centre_eV": -3.67, "lower_mark_eV": -7.8, "upper_mark_eV": -1.2}, "N 2p": {"electrons_per_atom": 3.9, "centre_eV": -5.32, "lower_mark_eV": -10.2, "upper_mark_eV": -1.1}, "H 1s": {"electrons_per_atom": 0.6, "centre_eV": -6.91, "lower_mark_eV": -10.4, "upper_mark_eV": -3.7}, "S 3p": {"electrons_per_atom": 3.9, "centre_eV": -3.74, "lower_mark_eV": -7.8, "upper_mark_eV": -0.9}}, "shares_within_0.3_eV_of_the_valence_band_top_percent": {"C 2p": 53, "N 2p": 33, "S 3p": 7, "O 2p": 5, "the rest": 2}, "shares_within_0.3_eV_of_the_conduction_band_bottom_percent": {"C 2p": 73, "O 2p": 13, "N 2p": 5, "S 3p": 3, "H 1s": 1, "the rest": 6}, "shares_of_the_highest_filled_state_percent": {"C 2p": 56, "N 2p": 28, "S 3p": 9, "O 2p": 5, "the rest": 2}, "shares_of_the_lowest_empty_state_percent": {"C 2p": 69, "O 2p": 16, "N 2p": 5, "S 3p": 3, "the rest": 7}}, "structure": {"cell": {"a": 8.248, "b": 9.696, "c": 10.641, "alpha": 77.69, "beta": 83.65, "gamma": 77.16}, "sites": [["Cd", "2i", 0.2339, 0.0419, 0.4913], ["C", "2i", 0.0117, 0.2753, 0.2704], ["C", "2i", 0.0599, 0.5065, 0.3056], ["C", "2i", 0.0669, 0.6425, 0.3234], ["C", "2i", 0.1531, 0.38, 0.3777], ["C", "2i", 0.1743, 0.652, 0.4126], ["C", "2i", 0.1796, 0.7924, 0.4434], ["C", "2i", 0.2635, 0.3915, 0.4636], ["C", "2i", 0.2737, 0.5269, 0.4794], ["C", "2i", 0.2771, 0.9268, 0.0651], ["C", "2i", 0.3412, 0.9676, 0.1629], ["C", "2i", 0.4034, 0.2107, 0.851], ["C", "2i", 0.3748, 0.8188, 1.0053], ["C", "2i", 0.4329, 0.0466, 0.6945], ["C", "2i", 0.4656, 0.2492, 0.9509], ["C", "2i", 0.4575, 0.6833, 0.8579], ["C", "2i", 0.5007, 0.0997, 0.7944], ["O", "2i", 0.0734, 0.9052, 0.4007], ["O", "2i", 0.2808, 0.0988, 0.6708], ["O", "2i", 0.2907, 0.7977, 0.5146], ["O", "2i", 0.4763, 0.0471, 0.3626], ["N", "2i", 0.0382, 0.828, 0.7693], ["N", "2i", 0.1229, 0.2529, 0.3575], ["N", "2i", 0.334, 0.7762, 0.9], ["N", "2i", 0.4518, 0.6263, 0.7544], ["H", "2i", -0.0114, 0.7397, 0.2742], ["H", "2i", -0.0022, 0.9315, 0.7231], ["H", "2i", 0.1407, 0.8071, 0.8237], ["H", "2i", 0.1566, 0.9823, 0.03], ["H", "2i", 0.2799, 0.2594, 0.819], ["H", "2i", 0.2722, 0.0572, 0.2049], ["H", "2i", 0.3384, 0.2958, 0.5178], ["H", "2i", 0.3568, 0.5375, 0.547], ["H", "2i", 0.3812, 0.6893, 0.6824], ["H", "2i", 0.4413, 0.4327, 0.2782], ["S", "2i", 0.0654, 0.5414, 0.7927], ["S", "2i", 0.3655, 0.3668, 0.0516]], "relaxed_in": "r²SCAN+rVV10", "starting_structure": "a measured one from the Crystallography Open Database"}, "ground_state": {"method": "r²SCAN+rVV10", "program": "our DFT code", "energy_above_hull_meV_per_atom": 189, "magnetic_order": "none"}, "notes_on_the_results": {"notes": ["What a shell has below the lowest energy that is counted, as in the 2s bands of N, O and F, is left out, so its count can be short. That limit may run through a band here, so the marks and centres of N 2p and H 1s may depend on it.", "The remaining notes are on the crystal's structure and ground state.", "Its volume ends 6% smaller than in the measured structure from which it began. The calculation leaves out thermal and zero-point expansion."]}, "run_times": {"this_property": ["Our DFT code, r²SCAN+rVV10 single point with density of states (74 atoms, 3×3×3 k-mesh, 252-point k-mesh for the density of states): 4.3 min on 16 vCPUs (AMD EPYC)."]}}